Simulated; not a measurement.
{"step": "SiH3N(CH3)2* → N(CH3)2* + SiH3*", "covered_by": "CO*, 4 in the cell, or 3.4 a nm²", "face": "CoSi(100)", "about": "Part of a network of reactions for the thermal atomic layer deposition of CoSi on itself. The slab was cut from the crystal at rev-vdW-DF2's lattice (a = 4.419 Å), and is 7.5 Å thick, with its lowest 50% of atoms held and Co and Si outermost. In rev-vdW-DF2 it had the lowest surface energy, by only 1 to 3%, of 29 endings of 6 low-index faces that aren't polar, each in its smallest cell, at chemical potentials midway between those of the film's equilibria with its two neighbouring solids. In rev-vdW-DF2's tests of this slab with Cl, CO and an adatom, a finer k-mesh than the energies' moved an energy of adsorption by up to 0.008 eV (0.5%), a wider cell (where the site was the same) by 0.005 eV (0.3%), and more held layers by 0.01 eV (0.7%), where the percentages are of those energies' mean size. The clean slab has no moment in rev-vdW-DF2, but r²SCAN+rVV10 has a magnetic state that is 20 meV an atom lower, which isn't used.", "method": "Plane-wave PAW DFT in our DFT code. rev-vdW-DF2 made the structures and vibrations, from starts that learned potentials proposed, and r²SCAN+rVV10, optB88-vdW and RPBE are single points on those structures. optB88-vdW is close kin to rev-vdW-DF2, so their agreement shows little. RPBE has no dispersion, so it binds large fragments too weakly, to the slab and to each other. A star marks what is adsorbed. Energies are electronic, with no zero-point energy unless they say so. PET-MAD ran with D3 dispersion. The slab is Co48Si48, with its lowest 48 atoms held, in a cell of 1.17 nm² by 25 Å, with a dipole correction. Its k-mesh is 2×2 shifted for structures and 3×3 for energies, which are extrapolated from a Gaussian smearing of 0.2 eV. Each energy had a search for lower electronic states. rev-vdW-DF2's also tested for a magnet, and the other methods have spin only where it found one. In a bond or a structure the slab's atoms are marked (s) and the layer's (l), and z is from the slab's highest atom under the layer alone. Atoms count as bonded within 1.22 times the sum of their covalent radii plus 0.1 Å, and hollows of different stacking aren't told apart. Wavenumbers are with the slab held still, so by the reduced mass the stretch of a bond to one of its atoms is too low, by up to about half where that atom is much the lighter. The layer is held still too, so the stretch of a heavy atom's bond to one of its light atoms can be several times too low. The layer's copies are spectators, and whatever the equation names is added to them. Every structure has that same count, which stay whole on the slab but are arranged anew, and its energy is taken against the layer alone, as its own search arranged it, which needn't be the lowest way. What is added can squeeze the spectators into the rest of a small cell, which can cost more than on a wide face at this coverage. Only a metal atom that is added, bare or in a complex, may bond to spectators, and not if one of its ligands is their like. Any other bond to one counts as another species, and so as another step. Whether such a layer would form, or last at a process's temperature, isn't tested here. Each reactant and product is at its lowest found, in a cell of its own with the whole layer. But SiH3N(CH3)2* was sought by landing the free molecule, so a lower form may lie behind a barrier. A path may pass through such a form, and the values still count from the given one.", "the_layer_alone_in_rev-vdW-DF2": {"copies_by_their_bonds": {"C to 1 Co": 4}}, "search": "The learned potential PET-MAD began 18 scans and 40 guesses with the bonds half made, tried tops in 64 further arrangements of the spectators, and refined the lowest. DFT tried 3 of its lowest paths, and a lower one may exist. Moves between sites, of the spectators too, are taken to be faster than the step.", "known_errors": ["Against 15 barriers of small molecules on Ru, Rh, Ir and NiAl, derived from measurements (three are those of functionals that match molecular beams, one of them RPBE), the mean absolute error was 0.41 eV (46% of the mean size) in rev-vdW-DF2, 0.50 (55%) in r²SCAN+rVV10, 0.35 (39%) in optB88-vdW and 0.16 (18%) in RPBE. On average rev-vdW-DF2 put the 7 from the gas 0.56 eV (77%) too low, the 5 splittings on the surface 0.29 eV (31%) too low and the 3 recombinations 0.28 eV (22%) too high. In rev-vdW-DF2, 29 differences between them of over 0.2 eV (0.87 on average) were 58% off, and 86% had the right sign. So rev-vdW-DF2 missed our pass mark (0.2 eV and 25%, with differences under 50% off and 85% right in sign). RPBE met it. Trends between faces are barely tested. No measured case had a halogen, a precursor or a large ligand, or was on Mo or a silicide.", "That check is of clean faces. Among spectators only two values were checked, water's binding among O on Ru and CO's barrier to burning among O on Rh (with 0.44 of a layer, against the measured 0.5), and the mean absolute error was 0.18 eV (20% of the mean size) in rev-vdW-DF2, 0.33 (37%) in r²SCAN+rVV10, 0.18 (21%) in optB88-vdW and 0.27 (30%) in RPBE. These are too few for a pass.", "A lower arrangement may exist. A fragment that is no step's reactant has seldom had such a start.", "Of 161 random states and tops on covered faces, a search twice as long from another seed found one lower by over 0.1 eV for 29 (18%), by 1.12 eV at most, and only a higher one for 25. It found one for 1 of the 2 that had none.", "In 14 random cases with no spin in the narrower cells, VASP's r²SCAN+rVV10 gave the saddles' heights over their two ends within 0.008 eV of this program's on average (1.0% of their mean size), and 0.04 eV at worst."], "outcome": "On the lowest proposed path DFT couldn't converge this step's saddle, so the barrier is only an estimate, which may be too high or too low. The top is no stationary point: DFT relaxed it with its reacting coordinates held where PET-MAD's path was highest, and with springs on any other bond within the adsorbate that was about to part. ", "top_above_the_free_molecule_eV": {"clean": {"r²SCAN+rVV10": -1.23, "optB88-vdW": -0.94, "RPBE": 0.24}}, "entrance": "PET-MAD pressed the molecule through the layer onto the slab and lifted it off in several ways, and DFT relaxed only the highest point of the lowest one or two, with the height of its centre held and springs that keep its bonds from stretching far, which can raise it. A point whose layer then moved by over 0.8 Å is passed over, so the easiest way in may be lower. It lay 2.1 Å from the slab, and at -0.53 eV against the free molecule in rev-vdW-DF2. So no clear barrier over the gas was seen, but the potential may hide one further in. The layer moved by up to 0.4 Å in that relaxation, so a point further in may lie higher.", "in_rev-vdW-DF2": {"apart": {"SiH3N(CH3)2*": "N to 1 Si; Si to 1 Co and 1 Si; H to 1 Co", "SiH3*": "Si to 2 Co and 2 Si; H to 1 Co"}, "at_the_top": {"bonds_to_the_slab_Å": {"N5–Co(s)": [1.88], "Si10–Co(s)": [2.32, 2.43], "Si10–Si(s)": [2.56], "H13–Co(s)": [1.58]}, "own_bonds_Å": {"C1–N5": 1.45, "N5–C6": 1.45, "Si10–H11": 1.51, "Si10–H12": 1.49, "Si10–H13": 1.74}, "bader_charge_e": -0.1, "bader_charges_e": {"C1": 0.33, "N5": -0.95, "C6": 0.33, "Si10": 1.79}, "work_function_eV": {"the_layer_alone": 5.53, "with_it": 5.08}, "moment_of_the_cell_μB": 0.86, "wavenumbers_cm-1": "175i 83 91 117 161 182 225 257 275 279 312 434 453 511 590 746 908 922 1013 1025 1032 1047 1149 1192 1374 1392 1407 1414 1427 1432 1640 2058 2160 2851 2857 2909 2924 2995 3016", "to_the_nearest_spectators_Å": ["H7–C(l) 2.56", "H3–C(l) 2.86", "H11–C(l) 2.97"]}}, "doubts": ["Some of these results are doubtful; see the notes after them."], "notes_on_the_results": {"doubts": ["In rev-vdW-DF2 1 of 6 starts of SiH3N(CH3)2* didn't stay as they were. The lowest of those became SiH2N(CH3)2* + H*, 0.52 eV above the given state, which may be short-lived.", "On PET-MAD 11 of 56 starts of SiH3N(CH3)2* broke up, so it may split where it reaches the slab, as most of those starts put it in a ready hole in the layer. Its state is only the lowest that stayed whole.", "The top has a moment, but r²SCAN+rVV10 would make the whole slab a magnet. So that method ran without spin, and its energy includes rev-vdW-DF2's change with spin, of -0.04 eV."]}, "run_times": ["a search for a fragment's layers with the learned potential PET-MAD (132 atoms): 5,881 s on 16 vCPUs (AMD EPYC).", "anneals by molecular dynamics, and relaxations with a learned potential, and not DFT (104 atoms): 109 s on one shared H100.", "relaxations with a learned potential, and not DFT (104 atoms): 1 s on one shared H100.", "rev-vdW-DF2 relaxation of a slab in our DFT code, 4 runs (104 atoms): 105 to 282 s each on 16 vCPUs (AMD EPYC).", "rev-vdW-DF2 single point on a slab in our DFT code, with a search for lower electronic states, 4 runs (104 to 117 atoms): 33 to 1,195 s each on 16 vCPUs (AMD EPYC, Intel Xeon).", "a search for a fragment's poses with the learned potential PET-MAD (109 atoms): 1,378 s on 16 vCPUs (AMD EPYC).", "a search for a step's saddles with the learned potential PET-MAD, 2 runs (109 to 117 atoms): 2,637 to 3,008 s each on 16 vCPUs (AMD EPYC).", "a search for a fragment's poses among spectators with the learned potential PET-MAD (117 atoms): 1,369 s on 16 vCPUs (AMD EPYC).", "rev-vdW-DF2 search for a saddle and its ends in our DFT code, with the learned potential PET-MAD choosing the steps (117 atoms): 4,465 s on 16 vCPUs (Intel Xeon).", "r²SCAN+rVV10 single point on a slab in our DFT code, with a search for lower electronic states, 2 runs (104 to 117 atoms): 231 to 232 s each on 16 vCPUs (AMD EPYC, Intel Xeon).", "optB88-vdW single point on a slab in our DFT code, with a search for lower electronic states (104 atoms): 113 s on 16 vCPUs (AMD EPYC).", "RPBE single point on a slab in our DFT code, with a search for lower electronic states (104 atoms): 71 s on 16 vCPUs (AMD EPYC).", "optB88-vdW single point on a slab in our DFT code, with a search for lower electronic states (117 atoms): 399 s on 32 vCPUs (AMD EPYC).", "RPBE single point on a slab in our DFT code, with a search for lower electronic states (117 atoms): 508 s on 32 vCPUs (AMD EPYC).", "rev-vdW-DF2 force constants of an adsorbate by finite differences in our DFT code, 3 runs (117 atoms): 597 to 1,288 s each on 16 vCPUs (Intel Xeon)."]}